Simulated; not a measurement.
{"fragment": "H", "formula": "H", "covered_by": "Me-amd*, 5 in the cell, or 3.1 a nm²", "abbreviations": {"Me-amd": "N,N'-dimethylacetamidinate, C4H9N2"}, "face": "Ru(0001)", "about": "Part of a network of reactions for the thermal atomic layer deposition of Ru on itself. The slab was cut from the crystal at rev-vdW-DF2's lattice (a = 2.711, c = 4.276 Å), and is 6.4 Å thick, with its lowest 50% of atoms held. In rev-vdW-DF2's tests of this slab with Cl, CO and an adatom, a finer k-mesh than the energies' moved an energy of adsorption by up to 0.01 eV (0.5%), a wider cell (where the site was the same) by 0.01 eV (0.6%), and more held layers by 0.07 eV (3.3%), where the percentages are of those energies' mean size.", "method": "Plane-wave PAW DFT in our DFT code. rev-vdW-DF2 made the structures and vibrations, from starts that learned potentials proposed, and r²SCAN+rVV10, optB88-vdW and RPBE are single points on those structures. optB88-vdW is close kin to rev-vdW-DF2, so their agreement shows little. RPBE has no dispersion, so it binds large fragments too weakly, to the slab and to each other. A star marks what is adsorbed. Energies are electronic, with no zero-point energy unless they say so. PET-MAD ran with D3 dispersion. The slab is Ru100, with its lowest 50 atoms held, in a cell of 1.59 nm² by 25 Å, with a dipole correction. Its k-mesh is 2×2 shifted for structures and 3×3 shifted for energies, which are extrapolated from a Gaussian smearing of 0.2 eV. Each energy had a search for lower electronic states. rev-vdW-DF2's also tested for a magnet, and the other methods have spin only where it found one. In a bond or a structure the slab's atoms are marked (s) and the layer's (l), and z is from the slab's highest atom under the layer alone. Atoms count as bonded within 1.22 times the sum of their covalent radii plus 0.1 Å, and hollows of different stacking aren't told apart. Wavenumbers are with the slab held still, so by the reduced mass the stretch of a bond to one of its atoms is too low, by up to about half where that atom is much the lighter. The layer is held still too, so the stretch of a heavy atom's bond to one of its light atoms can be several times too low. The layer's copies are spectators, and whatever the equation names is added to them. Every structure has that same count, which stay whole on the slab but are arranged anew, and its energy is taken against the layer alone, as its own search arranged it, which needn't be the lowest way. What is added can squeeze the spectators into the rest of a small cell, which can cost more than on a wide face at this coverage. Only a metal atom that is added, bare or in a complex, may bond to spectators, and not if one of its ligands is their like. Any other bond to one counts as another species, and so as another step. Whether such a layer would form, or last at a process's temperature, isn't tested here.", "the_layer_alone_in_rev-vdW-DF2": {"copies_by_their_bonds": {"N to 1 Ru (×2)": 3, "N to 1 Ru; N to 2 Ru": 2}}, "known_errors": ["Against 9 binding energies of H, O and small molecules on Ru, Rh and Ir, derived from measurements, the mean absolute error was 0.33 eV (29% of the mean size) in rev-vdW-DF2, 0.49 (43%) in r²SCAN+rVV10, 0.33 (29%) in optB88-vdW and 0.29 (25%) in RPBE. In rev-vdW-DF2, all of them were too strong. RPBE's error is mostly that of NH₃ and two alkanes, which it binds too weakly or not at all. In rev-vdW-DF2, 7 differences between them of over 0.2 eV (0.61 on average) were 25% off, and 100% had the right sign. So rev-vdW-DF2 missed our pass mark (0.2 eV and 25%, with differences under 50% off and 85% right in sign). Trends between faces are barely tested. No measured case had a halogen, a precursor or a large ligand, or was on Mo or a compound.", "That check is of clean faces. Among spectators only two values were checked, water's binding among O on Ru and CO's barrier to burning among O on Rh (with 0.44 of a layer, against the measured 0.5), and the mean absolute error was 0.18 eV (20% of the mean size) in rev-vdW-DF2, 0.33 (37%) in r²SCAN+rVV10, 0.18 (21%) in optB88-vdW and 0.27 (30%) in RPBE. These are too few for a pass.", "A lower arrangement may exist. A fragment that is no step's reactant has seldom had such a start.", "Of 161 random states and tops on covered faces, a search twice as long from another seed found one lower by over 0.1 eV for 29 (18%), by 1.12 eV at most, and only a higher one for 25. It found one for 1 of the 2 that had none.", "In 14 random cases with no spin in the narrower cells, VASP's r²SCAN+rVV10 gave the saddles' heights over their two ends within 0.008 eV of this program's on average (1.0% of their mean size), and 0.04 eV at worst."], "search": "The learned potential PET-MAD relaxed 73 starts, and then 32 changes to the lowest. Some were set aside, as a spectator broke up (15 starts); it bonded to a spectator (2 starts). Another learned potential relaxed the lowest again. DFT relaxed 4 of the proposed structures.", "reaction": "0.5 H2(g) → H*", "its_energy_eV": {"covered": {"rev-vdW-DF2": -0.58, "r²SCAN+rVV10": -0.7, "optB88-vdW": -0.52, "RPBE": -0.38, "range": "0.32 eV, 59% of their mean size (0.18 eV without RPBE)", "signs": "agree"}, "clean": {"rev-vdW-DF2": -0.62, "r²SCAN+rVV10": -0.73, "optB88-vdW": -0.56, "RPBE": -0.47}}, "rise_from_the_clean_face_eV": {"rev-vdW-DF2": 0.04, "r²SCAN+rVV10": 0.03, "optB88-vdW": 0.04, "RPBE": 0.09, "range": "0.06 eV, of values near zero (0.01 eV without RPBE)", "signs": "too near zero to tell"}, "in_rev-vdW-DF2": {"bonded": "H to 3 Ru", "bonded_on_the_clean_face": "H to 3 Ru", "bonds_to_the_slab_Å": {"H1–Ru(s)": [1.89, 1.89, 1.92]}, "bader_charge_e": -0.28, "work_function_eV": {"the_layer_alone": 2.63, "with_it": 2.62}, "wavenumbers_cm-1": "745 868 1114", "to_the_nearest_spectators_Å": ["H1–N(l) 2.93", "H1–N(l) 3.00", "H1–H(l) 3.07"], "structure_Å": "H1 0.00 0.00 1.00; Ru(s) 1.35 0.74 -0.10; Ru(s) -1.40 0.75 -0.04; Ru(s) 0.02 -1.63 -0.01; N(l) 0.67 -2.72 1.84; N(l) -2.81 0.64 1.82; H(l) 1.85 1.29 3.09"}, "notes": ["Some of the clean face's values are from a cell of another width."], "run_times": ["a search for a fragment's layers with the learned potential PET-MAD (220 atoms): 5,787 s on 16 vCPUs (AMD EPYC).", "anneals by molecular dynamics, and relaxations with a learned potential, and not DFT (175 atoms): 136 s on one shared H100.", "relaxations with a learned potential, and not DFT, 2 runs (175 to 176 atoms): 3 s each on one shared H100.", "rev-vdW-DF2 relaxation of a slab in our DFT code, 8 runs (175 to 176 atoms): 212 to 729 s each on 16 vCPUs (AMD EPYC, Intel Xeon).", "rev-vdW-DF2 single point on a slab in our DFT code, with a search for lower electronic states, 3 runs (175 to 176 atoms): 58 to 3,123 s each on 16 vCPUs (AMD EPYC, Intel Xeon).", "a search for a fragment's poses with the learned potential PET-MAD (101 atoms): 45 s on 16 vCPUs (AMD EPYC).", "a search for a fragment's poses among spectators with the learned potential PET-MAD (176 atoms): 1,137 s on 16 vCPUs (Intel Xeon).", "r²SCAN+rVV10 single point on a slab in our DFT code, with a search for lower electronic states, 2 runs (175 to 176 atoms): 311 to 825 s each on 16 vCPUs (AMD EPYC, Intel Xeon).", "optB88-vdW single point on a slab in our DFT code, with a search for lower electronic states, 2 runs (175 to 176 atoms): 117 to 567 s each on 16 vCPUs (AMD EPYC, Intel Xeon).", "RPBE single point on a slab in our DFT code, with a search for lower electronic states, 2 runs (175 to 176 atoms): 86 to 175 s each on 16 vCPUs (AMD EPYC, Intel Xeon).", "rev-vdW-DF2 force constants of an adsorbate by finite differences in our DFT code (176 atoms): 199 s on 16 vCPUs (AMD EPYC)."]}